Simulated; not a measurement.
{"formula": "AgAuTe4", "space_group": "P2/c", "property": "the optical frequencies, with the atoms that move in each", "method": {"name": "lattice dynamics at Γ, starting from the crystal as relaxed in vdW-DF-cx", "program": "VASP 6.6.1", "run_in": "vdW-DF-cx", "as_run": ["VASP calculated the vibrations at Γ from displacements in vdW-DF-cx, for the relaxed crystal."], "in_general": "The harmonic frequencies at the zone centre of the primitive cell are calculated in the ground state's own method and magnetic order, for a metal or an insulator. They leave out the longitudinal shift, anharmonicity and the rest of the zone, so they can't show that a crystal is stable. Against 15 or more crystals' measurements, r²SCAN's and HSE06's highest frequency was typically 2 or 3% off, more if soft. Our DFT code gives the force constants, or VASP the forces on displaced atoms, from which our own scripts take them. The scripts impose the crystal's symmetry and the acoustic sum rule, and find the modes."}, "notes": ["VASP calculated the vibrations at Γ from displacements in vdW-DF-cx, for the relaxed crystal."], "values": {"lowest_optical_vibration_at_Γ_in_cm⁻¹": 47, "highest_vibration_at_Γ_without_the_longitudinal_shift_in_cm⁻¹": 164}, "structure": {"cell": {"a": 8.863, "b": 4.37, "c": 10.169, "beta": 124.43}, "sites": [["Ag", "2e", 0, 0.0079, 0.25], ["Au", "2b", 0.5, 0.5, 0], ["Te", "4g", 0.1951, 0.4796, 0.2009], ["Te", "4g", 0.3126, 0.0717, 0.0503]], "relaxed_in": "vdW-DF-cx", "starting_structure": "a measured one from the Crystallography Open Database"}, "notes_on_the_results": {"notes": ["Optical vibrations at Γ in cm⁻¹, each with the element that has the largest share of its kinetic energy: 47 (50% Te), 48 (54% Te), 49 (80% Te), 50 (55% Te), 57 (67% Au), 57 (78% Te), 58 (55% Ag), 60 (57% Te), 63 (43% Te), 65 (85% Te), 65 (35% Te), 72 (48% Te), 75 (64% Te), 90 (100% Te), 96 (71% Te), 96 (50% Te), 98 (88% Te), 104 (91% Te), 104 (73% Te), 105 (65% Te), 120 (99% Te), 120 (98% Te), 122 (100% Te), 125 (99% Te), 128 (87% Te), 131 (99% Te), 144 (100% Te), 152 (54% Te), 152 (49% Te), 161 (63% Ag), 164 (53% Au), 164 (43% Te), 164 (48% Te).", "Each element's frequency in cm⁻¹, if one of its atoms moved in every primitive cell, all in step, with the other atoms held, as a root mean square over sites and directions: Ag 99, Au 103 and Te 104. The root mean square of all the frequencies at Γ, with the three acoustic ones as zero, is 103 cm⁻¹."]}, "run_times": {"this_calculation": ["VASP, vdW-DF-cx forces in one displaced cell for Γ phonons, 18 runs (12 atoms, 300 k-points): 6.9 to 14 min each on 16 vCPUs, summing to 2.9 h."]}}